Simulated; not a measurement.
{"material": "amorphous Ge₂₅Sb₉Se₆₁Te₅", "family": "selector and phase-change alloys", "design": {"base": "Se", "second": "Ge", "second_percent": 25, "third": "Sb", "third_percent": 9, "fourth": "Te", "fourth_percent": 5}, "nominal_atomic_percent": {"Ge": 25.0, "Sb": 9.0, "Se": 61.0, "Te": 5.0}, "method": "One cell of this glass, which learned potentials quenched from the melt and DFT then relaxed. One cell's values scatter about the glass's. The melts were cooled under a load, which was chosen to bring six trial glasses near their measured densities. So fast a quench leaves more disorder than a real glass has, and the composition may really crystallise or unmix. VASP then calculated the cells in r²SCAN+rVV10 at one k-point, without spin. A cell counts as relaxed if no force is over 0.15 eV/Å. A learned potential proposes how the ions follow a strain or a field, and directions in which it slides are pinned. That can leave one cell's modulus a fifth too high. The moduli are Voigt's averages, an upper bound. Neighbours are counted within 0.4 Å of the sum of their covalent radii but not across four-membered rings, and their means are over the atoms. The mean bond length averages each kind of bond's median. The formation energy is from the elements' crystals and molecules, whose runs had their own cutoff and k-meshes, with no correction. The electrons' responses are plain r²SCAN's. The spectrum is of independent electrons on a finer mesh, with the empty bands raised by HSE06's shift. Tauc's line is fitted where α is 100,000 to 400,000 per cm. The index is at 1550 nm, from that spectrum alone. The index leaves out the defects' absorption, below the Tauc gap or under 0.25 eV in r²SCAN. A nearly gapless cell's index can be a fifth from the others'.", "check_against_measurements": {"summary": "Against measurements on chalcogenide films and glasses, this method's mean error, and its root-mean-square error in a change, were: density 3% low and 4% (32 cases, and 1 with no value); Young's modulus 14% low and 20% (32 cases); index 7% high and 11% (18 cases); dielectric constant κ 4% high and 24% (8 cases, and 2 with no value); Tauc gap 22% low and 29% (27 cases). Over amorphous materials of all sorts, they were 1% high and 2% for 50 bond lengths, and 1% high and 13% for 53 coordination numbers. Between like materials the Tauc gap did no better than predicting no change. There were too few cases to judge dielectric constant κ. No formation energy or thermal conductivity was compared.", "properties": {"density": {"bar": "met", "least_change_taken_as_resolved": "10%"}, "Young's modulus": {"bar": "missed, with an error in a change of 20%, against a bar of 13% and 44% for predicting no change", "least_change_taken_as_resolved": "22%"}, "refractive index": {"bar": "missed, with an error in a change of 11%, against a bar of 3.5% and 22% for predicting no change", "least_change_taken_as_resolved": "13%"}, "mean bond length": {"bar": "missed, with an error in a change of 2.7% among films, against a bar of 2% and 22% for predicting no change", "least_change_taken_as_resolved": "4%"}, "mean coordination number": {"bar": "missed, with an error in a change of 13% (15% among films), against a bar of 10% and 69% for predicting no change", "least_change_taken_as_resolved": "17%"}}, "failed": {"Tauc gap, between like materials": "an error in a change of 29%, against a bar of 9% and 24% for predicting no change"}}, "atoms_in_the_cell": {"Ge": 25, "Sb": 8, "Se": 60, "Te": 5}, "density_g_per_cm3": 4.47, "youngs_modulus_gpa": 16.478, "mean_coordination": 2.592, "mean_bond_length_angstrom": 2.444, "formation_energy_ev_per_atom": -0.183, "static_dielectric_constant": 10.809, "refractive_index": 2.674, "tauc_gap_ev": 1.443, "bulk_modulus_gpa": 12.044, "shear_modulus_gpa": 6.477, "electronic_dielectric_constant": 6.866, "hse06_gap_between_levels_at_gamma_ev": 1.249, "failures": [], "structure_from_the_learned_potential": {"cubic_cell_side_angstrom": 14.459, "positions_angstrom": {"Ge": [[12.195, 2.653, 9.367], [6.457, 7.142, 8.655], [1.859, 7.731, 10.221], [12.772, 5.557, 7.183], [0.689, 4.482, 9.714], [10.634, 0.722, 0.399], [8.874, 4.237, 8.884], [1.901, 9.456, 5.266], [4.919, 0.624, 12.01], [7.333, 10.748, 7.663], [7.048, 11.288, 4.267], [13.032, 10.609, 13.452], [13.141, 2.827, 14.135], [8.177, 13.556, 2.487], [3.663, 6.147, 9.538], [2.348, 13.585, 9.907], [10.459, 11.01, 8.139], [4.927, 3.644, 14.119], [5.013, 6.393, 0.986], [2.175, 10.835, 12.299], [10.109, 3.307, 12.265], [9.225, 9.922, 13.172], [13.454, 8.467, 5.062], [4.959, 8.631, 3.049], [6.913, 2.164, 6.324]], "Sb": [[10.213, 6.579, 4.624], [0.87, 13.245, 0.367], [7.739, 13.423, 12.409], [1.968, 3.44, 1.813], [9.363, 2.947, 3.887], [3.795, 2.333, 7.373], [10.206, 0.022, 7.863], [10.913, 7.452, 0.051]], "Se": [[3.491, 11.59, 10.483], [11.848, 8.212, 3.353], [11.509, 4.964, 9.168], [12.348, 7.905, 7.171], [2.92, 4.002, 10.253], [6.985, 8.904, 4.271], [0.068, 13.376, 9.237], [11.034, 11.204, 11.954], [5.645, 6.444, 10.786], [6.193, 9.446, 9.233], [10.039, 9.77, 0.924], [14.195, 2.49, 10.559], [0.994, 2.901, 13.889], [5.762, 14.068, 13.97], [9.576, 13.087, 0.557], [1.037, 7.285, 4.779], [4.041, 2.033, 1.183], [7.636, 4.18, 5.353], [3.278, 14.154, 7.744], [8.583, 4.773, 11.314], [13.197, 8.282, 13.427], [4.341, 6.365, 3.289], [9.256, 12.145, 4.1], [9.305, 7.712, 12.451], [11.737, 12.605, 6.934], [11.761, 1.031, 2.493], [12.353, 1.676, 7.185], [7.159, 10.88, 12.653], [1.013, 9.278, 8.621], [6.104, 12.357, 2.371], [5.659, 2.874, 12.009], [14.402, 6.438, 10.809], [8.578, 0.47, 5.852], [4.927, 1.52, 5.183], [12.502, 0.643, 13.424], [2.552, 8.521, 12.371], [7.535, 1.402, 2.589], [6.753, 4.847, 0.585], [5.928, 12.002, 6.242], [5.405, 8.701, 0.712], [12.061, 4.544, 12.865], [8.626, 12.24, 9.098], [2.895, 9.947, 7.375], [12.456, 3.205, 1.934], [13.288, 11.682, 1.057], [11.995, 4.707, 5.147], [8.662, 6.614, 8.173], [9.029, 2.322, 14.141], [2.779, 11.514, 0.01], [3.323, 10.291, 3.544], [2.543, 0.619, 11.733], [6.133, 2.586, 8.515], [10.483, 1.594, 10.594], [9.435, 5.312, 2.528], [14.293, 10.669, 5.118], [9.195, 9.689, 6.605], [6.176, 14.001, 10.337], [3.394, 5.49, 13.956], [14.44, 11.59, 11.801], [0.536, 4.743, 7.35]], "Te": [[0.502, 0.5, 7.225], [0.962, 1.505, 3.649], [4.544, 6.216, 7.101], [11.674, 9.576, 9.964], [1.992, 13.518, 2.959]]}}, "structure_relaxed_by_dft": {"cubic_cell_side_angstrom": 14.476, "positions_angstrom": {"Ge": [[12.178, 2.612, 9.324], [6.461, 7.21, 8.749], [1.653, 7.825, 10.196], [12.78, 5.415, 7.06], [0.634, 4.475, 9.717], [10.597, 0.654, 0.419], [8.816, 4.254, 8.937], [2.019, 9.395, 5.296], [4.877, 0.64, 11.962], [7.499, 10.756, 7.727], [7.068, 11.338, 4.371], [12.85, 10.814, 13.571], [13.168, 2.699, 14.107], [8.14, 13.65, 2.573], [3.549, 6.298, 9.589], [2.328, 13.592, 9.814], [10.744, 10.838, 8.199], [4.889, 3.687, 14.087], [5.062, 6.442, 0.966], [2.031, 10.947, 12.341], [10.137, 3.245, 12.278], [9.268, 10.175, 13.189], [13.699, 8.145, 4.813], [5.073, 8.675, 3.073], [6.865, 2.264, 6.437]], "Sb": [[10.503, 6.471, 4.427], [0.833, 13.225, 0.455], [7.724, 13.525, 12.478], [1.927, 3.45, 1.812], [9.322, 2.92, 3.947], [3.697, 2.326, 7.495], [10.041, 14.327, 7.917], [10.774, 7.498, 14.254]], "Se": [[3.397, 11.601, 10.505], [12.346, 7.614, 2.945], [11.494, 4.925, 9.077], [12.52, 7.758, 6.886], [2.878, 4.118, 10.313], [7.112, 8.956, 4.266], [0.053, 13.293, 9.106], [10.924, 11.774, 12.476], [5.531, 6.585, 10.865], [6.353, 9.51, 9.352], [9.842, 9.62, 0.957], [14.193, 2.432, 10.508], [1.018, 2.762, 13.919], [5.684, 14.176, 13.975], [9.477, 13.068, 0.661], [1.384, 7.152, 4.757], [4.026, 2.075, 1.148], [7.696, 4.248, 5.469], [3.428, 14.165, 7.769], [8.751, 4.875, 11.36], [13.092, 8.469, 13.42], [4.569, 6.374, 3.308], [9.247, 12.251, 4.195], [9.335, 8.063, 12.159], [11.722, 12.628, 6.952], [11.764, 0.995, 2.484], [12.433, 1.572, 7.161], [7.125, 11.031, 12.787], [0.864, 9.441, 8.62], [6.053, 12.461, 2.543], [5.624, 2.907, 11.988], [14.279, 6.41, 10.786], [8.387, 0.45, 5.949], [4.875, 1.719, 5.254], [12.445, 0.528, 13.42], [2.259, 8.605, 12.385], [7.493, 1.473, 2.618], [6.765, 4.877, 0.463], [5.978, 11.962, 6.395], [5.46, 8.75, 0.711], [12.121, 4.435, 12.847], [8.83, 12.154, 9.227], [2.878, 10.003, 7.423], [12.429, 3.154, 1.852], [13.401, 11.592, 1.251], [12.002, 4.395, 5.099], [8.665, 6.659, 8.292], [9.027, 2.286, 14.161], [2.786, 11.561, 0.006], [3.451, 10.325, 3.609], [2.503, 0.657, 11.618], [6.061, 2.713, 8.61], [10.443, 1.552, 10.556], [9.431, 5.155, 2.478], [14.363, 10.424, 4.968], [9.285, 9.685, 6.615], [6.202, 14.021, 10.352], [3.368, 5.551, 14.011], [14.348, 11.873, 11.993], [0.526, 4.632, 7.336]], "Te": [[0.38, 0.523, 7.194], [0.963, 1.477, 3.628], [4.541, 6.343, 7.179], [12.076, 9.502, 9.753], [2.097, 13.547, 2.999]]}}, "run_times": ["melt and quench on a learned NEP in LAMMPS, and an anneal on PET-MAD-S 1.6, 6 runs (98 to 102 atoms): 787 to 968 s each on 4 vCPUs (AMD EPYC, Intel Xeon).", "r²SCAN+rVV10 relaxation in VASP, 6 runs (98 to 102 atoms): 492 to 1,475 s each on 16 vCPUs (AMD EPYC, Intel Xeon).", "r²SCAN response to a field in VASP, 4 runs (98 to 102 atoms): 1,238 to 4,480 s each on 16 vCPUs (AMD EPYC, Intel Xeon).", "r²SCAN+rVV10 force constants in VASP, 4 runs (98 to 102 atoms): 678 to 826 s each on 16 vCPUs (AMD EPYC).", "r²SCAN+rVV10 elastic constants in VASP, 6 runs (98 to 102 atoms): 707 to 1,799 s each on 16 vCPUs (AMD EPYC, Intel Xeon).", "HSE06 levels in VASP, 4 runs (98 to 102 atoms): 159 to 400 s each on 16 vCPUs (AMD EPYC, Intel Xeon).", "r²SCAN optical spectrum in VASP, 4 runs (98 to 102 atoms): 576 to 636 s each on 16 vCPUs (AMD EPYC)."]}